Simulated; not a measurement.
{"formula": "NiPd3", "space_group": "Cmcm", "property": "Bader charges", "method": {"name": "r²SCAN, with Bader's analysis of the density", "program": "our DFT code", "known_error": "In our tests on over 100 crystals, our DFT code's and VASP's mean charges of an element differed by 0.01 e in the median, and by about 0.3 e at most, in perchlorates, where our DFT code's match a calculation with all the electrons."}, "notes": ["Sites are numbered by element in the order of the structure's list, and are given only where an element's atoms differ by 0.05 e or more.", "A Bader charge is not an oxidation state: in a salt it's usually smaller, and in an alloy it also counts how the atoms share the space.", "Our own script averages the atoms' charges, and gives any maximum of the density on a bond between two like atoms of a non-metal or metalloid to those atoms.", "Electrons between the atoms, as in an electride, count as an atom's unless the density has a maximum there.", "The remaining notes are on the crystal's structure and ground state.", "r²SCAN can give a metal moments that are too large, or that the real one lacks, and can choose the wrong order."], "caution": "The crystal's structure or ground state is in some doubt; see the notes after the results.", "structure": {"cell": {"a": 7.533, "b": 7.823, "c": 3.832}, "sites": [["Ni", "4c", 0, 0.1268, 0.25], ["Pd", "4c", 0, 0.6244, 0.25], ["Pd", "8g", 0.238, 0.877, 0.25]], "relaxed_in": "r²SCAN", "starting_structure": "a calculated one from the Alexandria database"}, "values": {"mean_charges_e": {"Ni": 0.35, "Pd": -0.12}, "charges_of_unlike_sites_e": {"Pd1": -0.07, "Pd2": -0.14}, "mean_basin_volumes_Å3": {"Ni": 11.2, "Pd": 15.1}}, "ground_state": {"method": "r²SCAN", "program": "our DFT code", "energy_above_hull_meV_per_atom": 32, "magnetic_order": "ferromagnetic"}, "notes_on_the_results": {"notes": ["The remaining notes are on the crystal's structure and ground state.", "The crystal lies 32 meV per atom above another structure of this formula, one built by analogy with a form of NiPdPt₂, in space group P4/mmm.", "A distortion to a lower symmetry shifts atoms by up to 0.02 Å, which is averaged out in the structure that is given."]}, "run_times": {"this_property": ["Our DFT code, r²SCAN single point with Bader charges (32 atoms, 224 k-points, spin-polarised): 6.6 min on 16 vCPUs (AMD EPYC)."]}}